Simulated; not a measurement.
{"formula": "Cu2NiO4", "space_group": "I4_1/a", "property": "electric field gradients and quadrupole couplings", "method": {"name": "r²SCAN+U (U = 3 eV on Cu and 2.4 eV on Ni)", "program": "our DFT code", "known_error": "In our tests on 74 crystals, none a known magnet or with a U, 83 quadrupole couplings lay typically 10% from the measured ones, but small ones can be far off, and in four salts with nearly degenerate d orbitals Fe's Mössbauer splittings were mostly 1.6 to 3 times too large."}, "notes": ["The gradients are for atoms at rest. Vzz is the tensor's principal value of largest size. A coupling is the size of eQVzz/h, for the isotope's tabulated quadrupole moment Q (Stone, IAEA, INDC(NDS)-0833, 2021).", "The gradient at Ni is less sure than the known error says. In our repeats of gradients over 0.3 × 10²¹ V/m² that passed our other checks, our DFT code's and VASP's sizes differed by over a quarter at 17 of 48 sites of Ni and 12 of 44 of Ir, against 4% of all others.", "The gradients are those of the magnetic state, whose order, uneven filling of the orbitals or slight distortion can give a site a gradient or an asymmetry that the structure's symmetry forbids. Where it makes a site's atoms differ, the largest is given. An NQR line leaves out the hyperfine field of that order, which would split it.", "The remaining notes are on the crystal's structure and ground state.", "In our tests on oxides of divalent Mn or Ni, the gap in r²SCAN with a U was mostly too narrow, by up to 1.8 eV.", "r²SCAN+U can choose the wrong magnetic order, or give one to a crystal that really has none."], "caution": "The crystal's structure or ground state is in some doubt; see the notes after the results.", "values": {"sites": {"Cu": {"Vzz_1e21_V_per_m2": -7.88, "asymmetry": 0.28, "Vzz_axis": "at 83° to its shortest bond (to O)", "isotope": "63Cu", "quadrupole_coupling_size_MHz": 41.9, "highest_NQR_line_MHz": 21.2}, "Ni": {"Vzz_1e21_V_per_m2": 10.2, "asymmetry": 0.0, "isotope": "61Ni", "quadrupole_coupling_size_MHz": 40.0, "highest_NQR_line_MHz": 20.0}, "O": {"Vzz_1e21_V_per_m2": -10.8, "asymmetry": 0.53, "isotope": "17O", "quadrupole_coupling_size_MHz": 6.67, "highest_NQR_line_MHz": 1.91}}}, "structure": {"origin_choice": 2, "cell": {"a": 5.286, "c": 9.635}, "sites": [["Cu", "8c", 0, 0, 0], ["Ni", "4b", 0, 0.25, 0.625], ["O", "16f", 0.1753, 0.049, 0.8375]], "relaxed_in": "r²SCAN+U (U = 3 eV on Cu and 2.4 eV on Ni)", "starting_structure": "a calculated one from the Materials Project"}, "ground_state": {"method": "r²SCAN+U", "program": "our DFT code", "energy_above_hull_meV_per_atom": 145, "magnetic_order": "antiferromagnetic"}, "notes_on_the_results": {"notes": ["By Löwdin's projections, Cu's d orbitals hold 9.23 electrons, and dxy + dx²−y² − (dxz + dyz)/2 − dz² is −0.61, with z along the axis of Vzz. These counts move charge from anions to cations, so they compare only between sites with like neighbours, and to about 0.03 electron. A positive imbalance makes Vzz more positive, but uneven p orbitals, which aren't counted, often outweigh it.", "The remaining notes are on the crystal's structure and ground state.", "The electrons with a U may settle in several states, and this is the lowest that a search found in this cell."]}, "run_times": {"this_property": ["Our DFT code, r²SCAN+U single point with electric field gradients (14 atoms, 300 k-points, spin-polarised): 24 s on 16 vCPUs (AMD EPYC).", "Our DFT code, r²SCAN+U single point (14 atoms, 300 k-points, spin-polarised): 30 s on 16 vCPUs (AMD EPYC).", "Together these used 14 vCPU-minutes."]}}